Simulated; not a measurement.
{"formula": "Nd2Br5", "space_group": "P2_1/m", "property": "relaxed structure and formation energy", "method": {"name": "r²SCAN+rVV10", "program": "our DFT code", "known_error": "On compounds with a large volume per atom in our tests, it missed measured formation enthalpies by 0.06 eV per atom and volumes by 1.7% on average. Its competing phases and elements may have used any of our builds. Put on one zero, their energies agreed within 0.13 meV per atom in nine of ten, but about one magnetic run in fifty ended in another state."}, "notes": ["The hull is built from a list of measured and predicted phases of these elements, in the same method. Most of those were relaxed by a learned potential and then loosely by DFT, which in a few left the potential's cell as it was.", "A label such as Nd1 counts that element's sites, in the structure's order.", "The formation energy is relative to double hcp Nd and solid Br₂.", "Our list of phases has no other structure of this formula, so none was compared.", "Nd is calculated as trivalent, with its 4f electrons held in the core, so their moment and levels are left out. Its PAW file is pslibrary's, regenerated with an added f projector that was set by agreement with VASP.", "Its gap is called direct or indirect in the zone of the magnetic cell, which is twice as large as the crystal's primitive cell and folds its bands.", "r²SCAN+rVV10 can choose the wrong magnetic order, or give one to a crystal that really has none."], "caution": "Some of these results are doubtful; see the notes after them.", "structure": {"cell": {"a": 7.807, "b": 4.135, "c": 13.269, "beta": 90.87}, "sites": [["Nd", "2e", 0.0769, 0.25, 0.3407], ["Nd", "2e", 0.5791, 0.25, 0.8396], ["Br", "2e", 0.1482, 0.25, 0.1188], ["Br", "2e", 0.1675, 0.25, 0.7279], ["Br", "2e", 0.4559, 0.25, 0.3224], ["Br", "2e", 0.6496, 0.25, 0.0702], ["Br", "2e", 0.8074, 0.25, 0.5099]], "relaxed_in": "r²SCAN+rVV10", "before_relaxation": {"source": "a guess, made by putting other elements into another crystal's structure, and relaxing or resizing it with learned potentials", "space_group": "P2_1/m", "cell": {"a": 7.884, "b": 4.105, "c": 13.695, "beta": 91.18}, "sites": [["Nd", "2e", 0.0789, 0.25, 0.3424], ["Nd", "2e", 0.5862, 0.25, 0.8442], ["Br", "2e", 0.1506, 0.25, 0.1237], ["Br", "2e", 0.1547, 0.25, 0.7213], ["Br", "2e", 0.4484, 0.25, 0.314], ["Br", "2e", 0.6449, 0.25, 0.0698], ["Br", "2e", 0.8105, 0.25, 0.5129]]}}, "values": {"formation_energy_eV_per_atom": -2.107, "energy_above_hull_meV_per_atom": 0, "band_gap_eV": 0.58, "gap_is_direct": false, "least_direct_gap_eV": 0.72, "density_g_per_cm3": 5.33, "volume_Å3_per_atom": 30.59, "magnetic_order_without_4f_moments": "antiferromagnetic", "kind_of_order_is_decided_in_this_method": false, "net_moment_without_4f_moments_μB_per_formula_unit": 0.0, "dimensions_of_bonding": 3, "is_polar": false, "nearest_neighbours_Å": {"Nd–Br": 2.95}, "neighbours": {"Nd1": "7 Br at 2.95 to 3.10 Å", "Nd2": "8 Br (7 at 2.99 to 3.10 and 1 at 3.52 Å)", "Br1 and Br3": "3 Nd at 2.97 to 3.01 Å", "Br2": "3 Nd (2 at 2.95 and 1 at 3.52 Å, the nearest two 89° apart)", "Br4 and Br5": "3 Nd at 2.99 to 3.10 Å"}, "lowest_mixture_of_other_formulas": [{"formula": "NdBr3", "space_group": "Cmcm", "share_of_atoms": 0.571, "formation_energy_eV_per_atom": -2.178, "structure_is_from": "the Materials Project"}, {"formula": "NdBr2", "space_group": "P6_3/mmc", "share_of_atoms": 0.429, "formation_energy_eV_per_atom": -1.977, "structure_is_by_analogy": true}], "energy_above_that_mixture_meV_per_atom": -15}, "notes_on_the_results": {"notes": ["DFT reaches this structure both by itself and after a learned potential has taken the relaxation's first steps. No distortion of lower symmetry was looked for, except any that an order of spins or orbitals brings, so the crystal may be unstable against one.", "Its only moments lie outside the 4f shells of Nd. The real crystal's order would be set by the 4f moments, which are left out.", "Through its 7 Br, Nd1 shares edges with 6 Nd, and corners with 2 Nd. Through its 8 Br, Nd2 shares faces with 2 Nd, edges with 4 Nd, and corners with 2 Nd.", "The strongest bonds, judged by their lengths, form a three-dimensional network, which would be layers without the Nd–Br bonds of 3.52 Å or more.", "Holding 4f in the core leaves false steps in formation energy from one lanthanide to the next. The energy above the hull mostly cancels these steps. A frozen 4f shell overstates the lanthanides' contraction. In our r²SCAN tests against measured cells, insulators' volumes were typically 2% too large with Pr or Nd and 1 to 2% too small with Dy to Tm, against 0.5% too large with Y, La or Lu. Nd is really divalent in salts such as its diiodide, but is held trivalent here. This crystal's salt-forming anions can't take three electrons from each Nd, so it may really hold Nd²⁺, with another gap, volume and energy, or lie above a mixture that does.", "The magnetic order is undecided, since the lowest states are too close to rank with confidence.", "The gap depends on the order: in r²SCAN+rVV10 and on the same k-points, another state, with a net moment of 1.0 μB per formula unit, has a gap that is 0.24 eV narrower."]}, "run_times": {"relaxation_and_ground_state": ["The learned potential PET-OMat, first guess at the structure, which DFT may not use (14 atoms): 15 s on 4 vCPUs (Intel Xeon).", "Our DFT code, r²SCAN+rVV10 single point, 3 runs (14 atoms): from 12 s (30 k-points, light settings) to 30 s (24 k-points, spin-polarised) on 4 vCPUs (Intel Xeon), summing to 70 s.", "Our DFT code, r²SCAN+rVV10 single point, 27 runs (spin-polarised): from 4 s (14 atoms, 30 k-points, light settings) to 43 s (28 atoms, 48 k-points) on 16 vCPUs, summing to 5.9 min.", "Our DFT code, r²SCAN+rVV10 relaxation, 3 runs (14 atoms, spin-polarised): from 15 s (24 k-points, 6 steps) to 26 s (48 k-points, 8 steps) on 16 vCPUs (Intel Xeon), summing to 57 s.", "Our DFT code, r²SCAN+rVV10 single point with band energies, 2 runs (28 atoms, 48 k-points, spin-polarised): 27 s (bands at 33 k-points) and 2.1 min (bands at 63 k-points) on 16 vCPUs.", "Together these used 2.6 vCPU-hours."]}}